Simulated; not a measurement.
{"formula": "Cu4AgAu", "space_group": "F-43m", "property": "optical response and colour of a metal", "method": {"name": "r²SCAN", "program": "dft", "known_error": "In our tests on 21 metals, its reflectance near 633 nm missed the measured one by 4 percentage points in the median, but by 19 to 28 in copper, TiN and AuAl₂, and in an earlier test by 38 in VN."}, "notes": ["The spectrum is that of independent particles, without local fields or spin–orbit coupling. The free electrons' damping isn't calculated, but taken as 0.1 eV. The transitions between bands are smeared by 0.1 eV, and their lifetimes, which would smooth peaks and dips, are left out.", "A reflectance is a flat surface's at normal incidence, and the colour is that of its mirror reflection in daylight. They and ε are means over polarisations. The film is free-standing and has that mean ε, and the sunlight is AM1.5G. The sphere is far smaller than the wavelength, and a value for a range is a mean over photon energy. The dip is the lowest clear local minimum from 390 to 750 nm, and its place is only rough.", "r²SCAN puts the filled d bands of Cu too high, so any transitions from them begin too low, in a true metal by some tenths of an eV.", "The lowest plasmon is taken as the first energy at which ε₁ rises through zero with an ε₂ under 2, or under 5 if that zero is sharp."], "values": {"unscreened_plasma_energy_of_free_electrons_eV": 6.78, "lowest_plasmon_eV": null, "interband_onset_eV": null, "reflectance_percent": {"450 nm": 61, "550 nm": 67, "633 nm": 63, "650 nm": 64}, "permittivity_at_633_nm": {"ε1": -8.5, "ε2": 15}, "dip_in_reflectance": {"wavelength_nm": 620, "reflectance_percent": 62}, "interband_ε2": {"0.5 eV": 98, "0.75 eV": 51, "1 eV": 33, "1.25 eV": 24, "1.5 eV": 14, "2 eV": 15, "3 eV": 8.5, "5 eV": 3.2}, "plasmonic_quality_−ε1/ε2_at_633_nm": 0.57, "colour_CIELAB": {"L*": 85, "a*": -4, "b*": 3, "C*": 5}, "sunlight_absorbed_by_an_opaque_piece_percent": 26, "daylight_through_a_10_nm_film_percent": 26, "absorption_of_a_small_sphere_in_water_um2_per_um3": {"400 to 700 nm": 21, "700 to 1350 nm": 3.4}, "mean_interband_ε2_from_800_to_2500_nm": 39}, "structure": {"cell": {"a": 6.867}, "sites": [["Cu", "16e", 0.625, 0.625, 0.625], ["Ag", "4a", 0, 0, 0], ["Au", "4c", 0.25, 0.25, 0.25]], "relaxed_in": "r²SCAN", "starting_structure": "a calculated one from the Alexandria database"}, "ground_state": {"method": "r²SCAN", "program": "dft", "energy_above_hull_meV_per_atom": 64, "magnetic_order": "none"}, "notes_on_the_results": {"notes": ["The mean ε₁ first rises through zero at 5.81 eV, but with an ε₂ of 3.0 that is too damped to count as a plasmon. With such a loss a zero counts only if its width is under a fifth of its energy, and this one's width is 3.67 eV. The mean ε has no plasmon up to 22 eV.", "Up to 8 eV, the mean ε₂ of the transitions between bands has local peaks of 98 at 0.5 eV, 16 at 2.1 eV, 3.8 at 6.2 eV and 3.1 at 7.5 eV. It is already over 1 at 0.3 eV, the lowest energy that is looked at, so no onset is given.", "Between 0.5 and 5 eV, a small sphere of it in water absorbs with its most prominent peak at 4.80 eV, where its cross-section for each volume is 144 μm² per μm³ and ε is −2.7 + 3.4i. The sphere's plasmon needs ε₁ near −3.5 and a small ε₂."]}, "run_times": {"this_property": ["r²SCAN single point with independent-particle optics (6 atoms, 9×9×9 k-mesh, 84 bands, k·p interpolation between the k-points): 32 s on 4 vCPUs (AMD EPYC)."]}}